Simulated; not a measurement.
{"formula": "GdSF", "space_group": "P4/nmm", "property": "magnetic ground state among collinear orders", "method": {"name": "r²SCAN", "program": "dft", "known_error": "On compounds whose moments are Gd's in our tests, it told rightly whether a magnet has a net moment or is an antiferromagnet in 74 of 88, and gave a net moment to 14 of the 68 antiferromagnets. Its competing phases and elements may have used one too. Put on one zero, their energies agreed within 0.13 meV per atom in nine of ten, but about one magnetic run in fifty ended in another state."}, "notes": ["The moments are spins alone, and a site's is that within a sphere whose radius is about 0.4 of its atom's shortest bond.", "The gap in r²SCAN is typically 20 to 30% too narrow, by our tests."], "caution": "Some of these results are doubtful; see the notes after them.", "values": {"magnetic_order": "antiferromagnetic", "kind_of_order_is_decided_in_this_method": true, "net_moment_μB_per_formula_unit": 0.0, "site_moments_μB": {"Gd": [6.92, -6.92]}, "list_of_orders": [{"order": "the ground state's order (spins opposed in half of the Gd–Gd pairs at 3.84 Å, half at 4.15 Å, half at 4.61 Å, all at 5.42 Å, half at 6.83 Å and all at 6.86 Å)", "energy_meV_per_magnetic_atom": -0.6}, {"order": "spins opposed in half of the Gd–Gd pairs at 3.84 Å, half at 4.15 Å, half at 4.61 Å, all at 5.42 Å, half at 6.83 Å and none at 6.86 Å", "energy_meV_per_magnetic_atom": -0.5}, {"order": "parallel spins", "energy_meV_per_magnetic_atom": 0}, {"order": "spins opposed in none of the Gd–Gd pairs at 3.84 Å, all at 4.15 Å, none at 4.61 Å, none at 5.42 Å, all at 6.83 Å and all at 6.86 Å", "energy_meV_per_magnetic_atom": 0.7}]}, "structure": {"origin_choice": 2, "cell": {"a": 3.836, "c": 6.859}, "sites": [["Gd", "2c", 0.25, 0.25, 0.2287], ["S", "2c", 0.25, 0.25, 0.6465], ["F", "2a", 0.75, 0.25, 0]], "relaxed_in": "r²SCAN", "starting_structure": "a measured one from the Crystallography Open Database"}, "ground_state": {"method": "r²SCAN", "program": "dft", "energy_above_hull_meV_per_atom": 0}, "notes_on_the_results": {"notes": ["By their coarse meshes of k-points, the list's energies can be several meV off.", "Spins are opposed in half of the Gd–Gd pairs at 3.84 Å and in half at 4.15 Å. The spins form alternating (101) layers, 3.3 Å apart. The pairs that S bridges at over 140° are Gd–S–Gd at 5.42 Å (145°), all opposed.", "This is the lowest state found from eight collinear starts. The list's distances and energies, per Gd, are from rougher runs with fewer k-points, on the structure relaxed from parallel spins. With the full k-points, and relaxed only where that promised a gain, this state lies 0.5 meV per Gd below parallel spins. Relaxing this order promised next to no gain, so its structure is the one to which the parallel start relaxed. The list leaves out further states, from +1.0 up."]}}